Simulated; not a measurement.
{"formula": "RbK2CaI5", "space_group": "Immm", "property": "relaxed structure and formation energy", "method": {"name": "r²SCAN+rVV10", "program": "our DFT code"}, "notes": ["A learned potential took the relaxation's first steps, and DFT finished it. No distortion of lower symmetry was looked for, except any that an order of spins or orbitals brings, so the crystal may be unstable against one.", "The values with spin–orbit coupling rest on a further run, with no atom moved. All the others leave it out. In our tests on six compounds, our DFT code and VASP differed by 0.01 eV per atom on average in the coupling's effect on the formation energy.", "The hull is built from a list of measured and predicted phases of these elements, in the same method. Most of those were relaxed by a learned potential and then loosely by DFT, which in a few left the potential's cell as it was.", "A label such as I1 counts that element's sites, in the structure's order.", "The formation energy is relative to bcc Rb, bcc K, fcc Ca and solid I₂.", "Our list of phases has no other structure of this formula, so none was compared.", "The gap of a halide in r²SCAN+rVV10 is typically 25 to 35% too narrow, by our tests.", "With spin–orbit coupling a gap in r²SCAN+rVV10 is usually too narrow, so it needn't be nearer the real one than the gap without."], "structure": {"cell": {"a": 5.865, "b": 8.461, "c": 16.862}, "sites": [["Rb", "2a", 0, 0, 0], ["K", "4j", 0.5, 0, 0.296], ["Ca", "2c", 0.5, 0.5, 0], ["I", "2d", 0.5, 0, 0.5], ["I", "8l", 0, 0.2528, 0.3666]], "relaxed_in": "r²SCAN+rVV10", "before_relaxation": {"source": "a calculated one from the Alexandria database", "space_group": "Immm", "cell": {"a": 5.988, "b": 8.644, "c": 17.148}, "sites": [["Rb", "2a", 0, 0, 0], ["K", "4j", 0.5, 0, 0.2947], ["Ca", "2c", 0.5, 0.5, 0], ["I", "2d", 0.5, 0, 0.5], ["I", "8l", 0, 0.2505, 0.3675]]}}, "values": {"formation_energy_eV_per_atom": -1.688, "energy_above_hull_meV_per_atom": 76, "cohesive_energy_eV_per_atom": 3.04, "band_gap_eV": 3.78, "gap_is_direct": false, "least_direct_gap_eV": 3.83, "density_g_per_cm3": 3.33, "volume_Å3_per_atom": 46.49, "magnetic_order": "none", "formation_energy_with_spin_orbit_eV_per_atom": -1.672, "band_gap_with_spin_orbit_eV": 3.66, "least_direct_gap_with_spin_orbit_eV": 3.66, "dimensions_of_bonding": 3, "is_polar": false, "nearest_neighbours_Å": {"Ca–I": 2.93, "K–I": 3.44, "Rb–I": 4.23}, "neighbours": {"Rb": "10 I (2 at 4.23 and 8 at 4.25 Å)", "K": "7 I (1 at 3.44, 2 at 3.45 and 4 at 3.82 Å)", "Ca": "6 I (2 at 2.93 and 4 at 3.10 Å) [CaI₆ octahedron]", "I1": "2 Ca at 2.93 Å (180° apart), 2 K at 3.44 Å and 2 Rb at 4.23 Å", "I2": "1 Ca at 3.10 Å, 3 K (1 at 3.45 and 2 at 3.82 Å) and 2 Rb at 4.25 Å"}, "lowest_mixture_of_other_formulas": [{"formula": "RbCaI3", "space_group": "Pnma", "share_of_atoms": 0.556, "formation_energy_eV_per_atom": -1.82, "structure_is_from": "the Materials Project"}, {"formula": "KI", "space_group": "Fm-3m", "share_of_atoms": 0.444, "formation_energy_eV_per_atom": -1.693, "structure_is_from": "the Materials Project"}], "energy_above_that_mixture_meV_per_atom": 76}, "notes_on_the_results": {"notes": ["Through its 6 I, Ca shares corners with 2 Ca (Ca–I–Ca 180°). That count leaves out Rb and K.", "No moments survive from a start with parallel spins.", "The band gap is indirect, from the zone-boundary point k = (0, 0, 1) to Γ. The least direct gap lies at Γ. Here k is in the reciprocal axes of the conventional cell."], "on_the_method": {"known_error": "On compounds with a large volume per atom in our tests, it missed measured formation enthalpies by 0.06 eV per atom and volumes by 1.7% on average. Its competing phases and elements may have used any of our builds. Put on one zero, their energies agreed within 0.13 meV per atom in nine of ten, but about one magnetic run in fifty ended in another state."}}, "run_times": {"relaxation_and_ground_state": ["The learned potential PET-MAD, first guess at the structure, which DFT may not use (9 atoms): 13 s on 4 vCPUs (AMD EPYC).", "Our DFT code, r²SCAN+rVV10 single point, 2 runs (9 atoms): 12 s (16 k-points) and 23 s (24 k-points, spin-polarised) on 4 vCPUs (Intel Xeon).", "Our DFT code, r²SCAN+rVV10 relaxation (9 atoms, 24 k-points, 5 steps): 27 s on 4 vCPUs (Intel Xeon).", "Our DFT code, r²SCAN+rVV10 relaxation (9 atoms, 120 k-points, 2 steps): 6 s on 16 vCPUs (AMD EPYC).", "Our DFT code, r²SCAN+rVV10 single point with band energies (9 atoms, 24 k-points, bands at 58 k-points): 13 s on 16 vCPUs (Intel Xeon).", "Our DFT code, r²SCAN+rVV10 single point with band energies (9 atoms, 24 k-points, bands at 16 k-points): 16 s on 4 vCPUs (Intel Xeon).", "Our DFT code, r²SCAN+rVV10+SOC single point with band energies, 2 runs (9 atoms, 16 k-points): 16 s (with a search for the band edges over many further k-points) and 18 s (bands at 11 k-points) on 16 vCPUs (Intel Xeon).", "Together these used 20 vCPU-minutes."]}}